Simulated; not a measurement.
{"step": "TaNI* → TaI* + N*", "face": "ε-TaN(10-11)", "about": "Part of a network of reactions for the thermal atomic layer deposition of TaN on itself. The slab was cut from the crystal at rev-vdW-DF2's lattice (a = 5.210, c = 2.913 Å), and is 9.2 Å thick, with its lowest 58% of atoms held and N outermost. In rev-vdW-DF2 it had the lowest surface energy of 12 endings with the film's own formula, of 4 low-index faces that aren't polar, each in its smallest cell. In rev-vdW-DF2's tests of this slab with Cl, CO and an adatom, a finer k-mesh than the energies' moved an energy of adsorption by up to 0.02 eV (0.7%), a wider cell (where the site was the same) by 0.006 eV (0.3%), and more held layers by 0.03 eV (1.1%), where the percentages are of those energies' mean size. Vibrations are taken on a rigid slab, so by the reduced mass the stretch of a bond to one of its N, other than H's, can be a quarter or more too low. The film is taken to be this form of the crystal, though it may grow in another, or be amorphous.", "method": "Plane-wave PAW DFT in our DFT code. rev-vdW-DF2 made the structures and vibrations, from starts that learned potentials proposed, and r²SCAN+rVV10, optB88-vdW and RPBE are single points on those structures. optB88-vdW is close kin to rev-vdW-DF2, so their agreement shows little, and RPBE has no dispersion, so it binds large fragments too weakly. A star marks what is adsorbed. Each fragment is alone in its cell on a clean face, where a film that grows is crowded and rough. Energies are electronic, with no zero-point energy unless they say so. The slab is Ta48N48, with its lowest 56 atoms held, in a cell of 1.12 nm² by 25 Å, with a dipole correction. Its k-mesh is 2×2 shifted for structures and 3×3 shifted for energies, which are extrapolated from a Gaussian smearing of 0.2 eV. Each energy had a search for lower electronic states. rev-vdW-DF2's also tested for a magnet, and the other methods have spin only where it found one. Wavenumbers are with the slab held still, so by the reduced mass the stretch of a bond to one of its atoms is too low, by up to about half where that atom is much the lighter. Reactants and products are each at their lowest found, and apart, from runs that aren't among those timed here. Atoms count as bonded within 1.22 times the sum of their covalent radii plus 0.1 Å, and hollows of different stacking aren't told apart.", "search": "The learned potential PET-MAD began 18 scans and 40 guesses with the bonds half made, and refined the lowest, which it also tried at 24 other places. Another learned potential climbed from 32 copies of the lowest tops. DFT tried 3 of the lowest paths, and a lower one may exist. Moves between sites and conformers are taken to be faster than the step. One calculator jumped between all these structures, which is the likely cause of any warning on its trajectory's energy.", "known_errors": ["Against 15 barriers of small molecules on Ru, Rh, Ir and NiAl, derived from measurements (three are those of functionals that match molecular beams, one of them RPBE), the mean absolute error was 0.41 eV (46% of the mean size) in rev-vdW-DF2, 0.50 (55%) in r²SCAN+rVV10, 0.35 (39%) in optB88-vdW and 0.16 (18%) in RPBE. On average rev-vdW-DF2 put the 7 from the gas 0.56 eV (77%) too low, the 5 splittings on the surface 0.29 eV (31%) too low and the 3 recombinations 0.28 eV (22%) too high. In rev-vdW-DF2, 29 differences between them of over 0.2 eV (0.87 on average) were 58% off, and 86% had the right sign. So rev-vdW-DF2 missed our pass mark (0.2 eV and 25%, with differences under 50% off and 85% right in sign). RPBE met it. Trends between faces are barely tested. No measured case had a halogen, a precursor or a large ligand, or was on Mo or a silicide.", "In all 26 whole reactions that were checked against tabulated enthalpies (of metal halides, carbonyls and RuO₄), all four methods put the way from the gaseous precursor to the film too far uphill, by a mean 1.6 to 1.9 eV a molecule (47% to 57% of the mean size). Their spread doesn't show this error, and how it's shared among the steps is unknown.", "A random 162 steps were searched again on PET-MAD alone, about three times as hard and from another seed. In rev-vdW-DF2 its top was over 0.1 eV lower (about 14% of a typical barrier) in 24, and that much higher in 11. Only 10 of the lower ones were converged saddles that lead to the products, and those were at most 0.5 eV lower.", "As a test of the program alone, VASP made r²SCAN+rVV10 single points on the same structures for 1099 steps of smaller fragments without spin. Its barriers differed from our DFT code's by a mean 0.004 eV (0.6% of their mean size), and by at most 0.03."], "outcome": "The top is a saddle that was converged on DFT's forces, with a negative curvature along its mode. DFT relaxations from its two sides gave the structures before and after it. Those could stop at 0.05 eV/Å, so either may be a shelf and no true minimum.", "top_above_the_reactants_eV": {"rev-vdW-DF2": 1.38, "r²SCAN+rVV10": 1.54, "optB88-vdW": 1.33, "RPBE": 1.53, "range": "0.21 eV, 15% of their mean size (0.21 eV without RPBE)"}, "reaction_energy_eV": {"rev-vdW-DF2": 0.96, "r²SCAN+rVV10": 1.04, "optB88-vdW": 0.91, "RPBE": 0.86, "range": "0.18 eV, 19% of their mean size (0.13 eV without RPBE)", "signs": "agree"}, "rates": {"about": "By transition-state theory, at kT/h over the highest in free energy of the top and the two sides, with no tunnelling, diffusion or count of equivalent paths. Where two fragments meet, a constant is per site, and is to be multiplied by both coverages. The adsorbate's atoms vibrate harmonically on a rigid slab, with imaginary modes and those under 50 cm⁻¹ raised to that, which understates the entropy of what is loosely bound.", "°C": [200, 300, 400], "forward": {"rev-vdW-DF2_zero_point_change_to_the_top_eV": -0.03, "rev-vdW-DF2_prefactor_over_the_top_at_300_°C_per_s": "6.6e+12", "log10_rate_constant_per_s": {"rev-vdW-DF2": [-1.6, 0.9, 2.7], "r²SCAN+rVV10": [-3.3, -0.5, 1.5], "optB88-vdW": [-1.1, 1.3, 3.1], "RPBE": [-3.3, -0.4, 1.6], "range": [2.2, 1.8, 1.6], "range_without_RPBE": [2.2, 1.8, 1.6]}}, "backward": {"rev-vdW-DF2_zero_point_change_to_the_top_eV": -0.01, "rev-vdW-DF2_prefactor_over_the_top_at_300_°C_per_s": "3.5e+12", "log10_rate_constant_per_s": {"rev-vdW-DF2": [8.2, 9.0, 9.5], "r²SCAN+rVV10": [7.3, 8.2, 8.9], "optB88-vdW": [8.1, 8.9, 9.4], "RPBE": [5.5, 6.7, 7.6], "range": [2.7, 2.3, 1.9], "range_without_RPBE": [0.9, 0.8, 0.6]}}}, "in_rev-vdW-DF2": {"apart": {"TaNI*": "Ta to 2 N and 4 Ta; N to 2 Ta", "TaI*": "Ta to 2 N and 4 Ta", "N*": "N to 3 Ta"}, "along_the_path": {"before": {"eV_against_the_top_on_the_structures_mesh": -1.33, "parting_Ta1–N3_Å": 1.97, "bonded": "Ta to 2 N and 4 Ta; I to 1 Ta; N to 2 Ta"}, "top": {"eV_against_the_top_on_the_structures_mesh": 0.0, "parting_Ta1–N3_Å": 3.46, "bonded": "Ta to 2 N and 4 Ta; I to 1 Ta; N to 3 Ta"}, "after": {"eV_against_the_top_on_the_structures_mesh": -0.04, "parting_Ta1–N3_Å": 3.8, "bonded": "Ta to 2 N and 4 Ta; I to 1 Ta; N to 3 Ta"}}, "at_the_top": {"bonds_to_the_slab_Å": {"Ta1–N(s)": [1.97, 2.02], "Ta1–Ta(s)": [2.84, 2.85, 2.95, 3.63], "I2–Ta(s)": [3.09], "N3–Ta(s)": [1.95, 2.2, 2.35]}, "own_bonds_Å": {"Ta1–I2": 2.71}, "bader_charge_e": -0.65, "bader_charges_e": {"Ta1": 1.23, "I2": -0.48, "N3": -1.4}, "work_function_eV": {"clean": 4.28, "with_it": 4.22}, "d_band_centre_of_the_bonded_atoms_when_clean_eV": 0.92, "largest_move_of_a_slab_atom_Å": 0.22, "wavenumbers_cm-1": "20 48 66 90 132 156 205 407 625", "structure_Å": "Ta1 0.00 0.00 0.97; I2 2.19 -0.08 2.57; N3 -3.17 1.26 0.40; Ta(s) -1.91 0.46 -1.22; Ta(s) 0.12 3.13 -0.87; Ta(s) 0.21 -2.18 -0.86; N(s) 0.17 1.06 -0.74; Ta(s) 2.41 0.39 -0.48; N(s) -1.38 -1.17 0.19; Ta(s) -5.08 0.49 -0.73; Ta(s) -3.12 3.00 -0.47"}}, "doubts": ["Some of these results are doubtful; see the notes after them."], "notes_on_the_results": {"doubts": ["On a rigid slab the saddle has no imaginary mode, so its lowest one is left out of the rates."]}, "run_times": ["a search for a fragment's poses with the learned potential PET-MAD (99 atoms): 648 s on 16 vCPUs (Intel Xeon).", "a search for a step's saddles with the learned potential PET-MAD (99 atoms): 673 s on 16 vCPUs (AMD EPYC).", "rev-vdW-DF2 search for a saddle and its ends in our DFT code, with the learned potential PET-MAD choosing the steps, 2 runs (99 atoms): 814 to 1,116 s each on 16 vCPUs (AMD EPYC, Intel Xeon).", "rev-vdW-DF2 relaxation of a slab in our DFT code (96 atoms): 72 s on 16 vCPUs (AMD EPYC).", "rev-vdW-DF2 single point on a slab in our DFT code, with a search for lower electronic states, 3 runs (96 to 99 atoms): 51 to 1,028 s each on 16 vCPUs (AMD EPYC, Intel Xeon).", "r²SCAN+rVV10 single point on a slab in our DFT code, with a search for lower electronic states, 2 runs (96 to 99 atoms): 228 to 514 s each on 16 vCPUs (AMD EPYC, Intel Xeon).", "optB88-vdW single point on a slab in our DFT code, with a search for lower electronic states, 2 runs (96 to 99 atoms): 78 to 189 s each on 16 vCPUs (AMD EPYC, Intel Xeon).", "RPBE single point on a slab in our DFT code, with a search for lower electronic states, 2 runs (96 to 99 atoms): 76 to 153 s each on 16 vCPUs (AMD EPYC, Intel Xeon).", "searches for saddles and their ends with a learned potential, and not DFT (99 atoms): 23 s on one shared H100.", "rev-vdW-DF2 force constants of an adsorbate by finite differences in our DFT code (99 atoms): 774 s on 16 vCPUs (Intel Xeon)."]}